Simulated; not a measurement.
{"formula": "AgAl", "space_group": "R-3m", "property": "relaxed structure and formation energy", "method": {"name": "r²SCAN", "program": "dft", "known_error": "On alloys and other crystals with few anions or none in our tests, it missed measured formation enthalpies by 0.05 eV per atom and volumes by 1.5% on average. Its competing phases and elements may have used any of our builds. Put on one zero, their energies agreed within 0.13 meV per atom in nine of ten, but about one magnetic run in fifty ended in another state."}, "notes": ["A learned potential took the relaxation's first steps, and DFT finished it. No distortion of lower symmetry was looked for, except any that an order of spins or orbitals brings, so the crystal may be unstable against one.", "The hull is built from a list of measured and predicted phases of these elements, in the same method. Most of those were relaxed by a learned potential and then loosely by DFT, which in a few left the potential's cell as it was.", "In our tests the cohesive energies of 22 transition metals missed by 0.4 eV per atom on average, and a compound carries its elements' errors in proportion.", "The states at the Fermi level are averaged over about 0.1 eV.", "The formation energy is relative to fcc Ag and fcc Al.", "A real form can lie above another if it is made at high pressure or temperature. DFT can also misrank two forms, as r²SCAN puts rutile above anatase, and hcp Co above bcc."], "structure": {"cell": {"a": 2.927, "c": 26.747}, "sites": [["Ag", "6c", 0, 0, 0.1223], ["Al", "6c", 0, 0, 0.3748]], "relaxed_in": "r²SCAN", "before_relaxation": {"source": "a calculated one from the Alexandria database", "space_group": "R-3m", "cell": {"a": 2.963, "c": 26.992}, "sites": [["Ag", "6c", 0, 0, 0.122], ["Al", "6c", 0, 0, 0.3749]]}}, "values": {"formation_energy_eV_per_atom": -0.025, "energy_above_hull_meV_per_atom": 18, "cohesive_energy_eV_per_atom": 3.26, "band_gap_eV": 0.0, "states_at_fermi_level_per_eV_per_atom": 0.25, "unenhanced_sommerfeld_coefficient_mJ_per_K2_per_mol_of_atoms": 0.6, "density_g_per_cm3": 6.77, "volume_Å3_per_atom": 16.54, "magnetic_order": "none", "dimensions_of_bonding": 3, "is_polar": false, "nearest_neighbours_Å": {"Ag–Al": 2.74}, "neighbours": {"Ag": "3 Al at 2.74 Å and 9 Ag (3 at 2.91 and 6 at 2.93 Å) [cuboctahedron]", "Al": "3 Ag at 2.74 Å and 9 Al (3 at 2.79 and 6 at 2.93 Å) [cuboctahedron]"}, "lowest_mixture_of_other_formulas": [{"formula": "Ag3Al", "space_group": "R3", "share_of_atoms": 0.667, "formation_energy_eV_per_atom": -0.064, "structure_is_from": "the Materials Project"}, {"formula": "Al", "share_of_atoms": 0.333}], "energy_above_that_mixture_meV_per_atom": 18}, "measured": ["Measured: volume 17.18 Å³/atom (diffraction)."], "notes_on_the_results": {"notes": ["Another structure of this formula, one from Alexandria in space group Pmmn, lies 18 meV per atom below the crystal. That structure has a formation energy of −0.043 eV per atom and 16.4 Å³ per atom, and is listed with 4 atoms in its primitive cell. On its own mesh of k-points, that structure's gap is zero in r²SCAN.", "The relaxed crystal is itself among the listed phases, and the Materials Project or the COD lists a sample in its space group.", "No lower state came from starting with parallel spins.", "Its electrons could fill whole bands, but these overlap the next by at least 1.52 eV."]}, "run_times": {"relaxation_and_ground_state": ["The learned potential PET-MAD, first guess at the structure, which DFT may not use (4 atoms): 10 s on 4 vCPUs (AMD EPYC).", "r²SCAN single point, 4 runs (4 atoms): from 5 s (128 k-points, spin-polarised) to 8 s (675 k-points, spin-polarised, light settings) on 4 vCPUs (Intel Xeon), summing to 24 s.", "r²SCAN relaxation (4 atoms, 675 k-points, 6 steps): 10 s on 4 vCPUs (Intel Xeon).", "r²SCAN relaxation (4 atoms, 3,456 k-points, 7 steps): 17 s on 16 vCPUs (Intel Xeon).", "r²SCAN single point with band energies (4 atoms, 784 k-points, bands at 338 k-points): 12 s on 4 vCPUs (Intel Xeon).", "Together these used 8.3 vCPU-minutes."]}}